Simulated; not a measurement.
{"formula": "Ca2AgRh3O8", "space_group": "R3m", "property": "a calculation that gave no result", "of": {"calculation": "magnetocrystalline anisotropy", "settings": {"functional": "r2SCAN", "self-consistent": false}}, "method": {"name": "magnetocrystalline anisotropy, for the crystal as relaxed in r²SCAN", "program": "dft"}, "notes": ["The remaining notes are on the crystal's structure and ground state.", "r²SCAN can choose the wrong magnetic order, or give one to a crystal that really has none."], "caution": "The crystal's structure or ground state is in some doubt; see the notes after the results.", "structure": {"cell": {"a": 6.262, "c": 15.953}, "sites": [["Ag", "3a", 0, 0, 0], ["Ca", "3a", 0, 0, 0.2499], ["Ca", "3a", 0, 0, 0.6308], ["Rh", "9b", 0.1672, 0.8328, 0.4618], ["O", "3a", 0, 0, 0.3968], ["O", "3a", 0, 0, 0.8591], ["O", "9b", 0.1495, 0.8505, 0.7327], ["O", "9b", 0.1855, 0.8145, 0.1951]], "relaxed_in": "r²SCAN", "starting_structure": "a calculated one from the Alexandria database"}, "ground_state": {"method": "r²SCAN", "program": "dft", "energy_above_hull_meV_per_atom": 69, "magnetic_order": "antiferromagnetic"}, "notes_on_the_results": {"notes": ["The anisotropy is not settled, since second variation couldn't be solved, and self-consistent runs alone aren't made for an order of so low a symmetry. The finest k-mesh has 64 points, with a smearing of 0.05 eV.", "The remaining notes are on the crystal's structure and ground state.", "In its magnetic order, a distortion shifts atoms by up to 0.01 Å, which is averaged out in the structure that is given.", "Without a U, the gap in r²SCAN of a compound with moments on an open d shell can be several times too narrow.", "The ground state leaves out spin–orbit coupling, which is strong on Rh, and can change or remove the moments, and with them the order and any gap."]}, "run_times": {"this_calculation": ["r²SCAN single point with force-theorem magnetic anisotropy, stopped by an error (28 atoms, 64 k-points, spin-polarised): 2.6 min on 16 vCPUs (AMD EPYC).", "r²SCAN single point (28 atoms, 64 k-points, spin-polarised): 61 s on 16 vCPUs (AMD EPYC).", "pymatgen, Ewald sums of magnetic dipoles: 1 s on 4 vCPUs (Intel Xeon).", "Together these used 59 vCPU-minutes."]}}